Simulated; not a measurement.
{"formula": "FrFe2Cl6", "space_group": "C2", "property": "Bader charges", "method": {"name": "r²SCAN+U+rVV10 (U = 2.5 eV on Fe), with Bader's analysis of the density", "program": "our DFT code", "known_error": "In our tests on over 100 crystals, our DFT code's and VASP's mean charges of an element differed by 0.01 e in the median, and by about 0.3 e at most, in perchlorates, where our DFT code's match a calculation with all the electrons."}, "notes": ["Sites are numbered by element in the order of the structure's list, and are given only where an element's atoms differ by 0.05 e or more.", "A Bader charge is not an oxidation state: in a salt it's usually smaller, and in an alloy it also counts how the atoms share the space.", "Our own script averages the atoms' charges, and gives any maximum of the density on a bond between two like atoms of a non-metal or metalloid to those atoms.", "The values leave out spin–orbit coupling.", "The remaining notes are on the crystal's structure and ground state.", "Nearly all the compounds of Fr from which the hull is built are copies of like elements' compounds, so a missing competing phase is likelier than usual.", "In our tests on five chlorides and bromides, the gap in r²SCAN with a U was up to 1.5 eV too narrow.", "r²SCAN+U+rVV10 can choose the wrong magnetic order, or give one to a crystal that really has none.", "With a U, an order of the d orbitals can distort a crystal far more than it really does."], "structure": {"cell": {"a": 13.019, "b": 14.987, "c": 6.152, "beta": 99.89}, "sites": [["Fr", "2a", 0, 0, 0], ["Fr", "2b", 0, 0.286, 0.5], ["Fe", "4c", 0.1853, 0.5736, 0.3915], ["Fe", "4c", 0.1944, 0.7238, 0.8787], ["Cl", "4c", 0.112, 0.8392, 0.7094], ["Cl", "4c", 0.1211, 0.4554, 0.2157], ["Cl", "4c", 0.1266, 0.6999, 0.2178], ["Cl", "4c", 0.1315, 0.2146, 0.0413], ["Cl", "4c", 0.1313, 0.5807, 0.719], ["Cl", "4c", 0.1431, 0.0729, 0.549]], "relaxed_in": "r²SCAN+U+rVV10 (U = 2.5 eV on Fe)", "starting_structure": "a guess, made by putting other elements into another crystal's structure, with its cell estimated from like compounds, by learned potentials and a fit to DFT's volumes"}, "values": {"mean_charges_e": {"Fr": 0.91, "Fe": 1.45, "Cl": -0.64}, "charges_of_unlike_sites_e": {"Fe1": 1.61, "Fe2": 1.3, "Cl1": -0.68, "Cl2": -0.57, "Cl3": -0.61, "Cl4": -0.72, "Cl5": -0.62, "Cl6": -0.62}, "mean_basin_volumes_Å3": {"Fr": 43.9, "Fe": 12.5, "Cl": 33.8}}, "ground_state": {"method": "r²SCAN+U+rVV10", "program": "our DFT code", "energy_above_hull_meV_per_atom": 104, "magnetic_order": "antiferromagnetic"}, "notes_on_the_results": {"notes": ["The basins leave out 8% of the cell, where the density is under 0.001 electrons per bohr³.", "The remaining notes are on the crystal's structure and ground state.", "The crystal's relaxation began in space group C2/c with 18 atoms in the primitive cell, and didn't keep that symmetry."]}, "run_times": {"this_property": ["Our DFT code, r²SCAN+U+rVV10 single point with Bader charges (18 atoms, 72 k-points, spin-polarised): 2.9 min on 16 vCPUs (Intel Xeon)."]}}